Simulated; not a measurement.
{"formula": "Na2UO2Cl4", "space_group": "C2/m", "property": "band gap", "method": {"name": "HSE06, without phonons or spin–orbit coupling, but for the values that name the coupling", "program": "dft", "known_error": ""}, "notes": ["The change that spin–orbit coupling makes to the gap is from HSE06 made self-consistent with it.", "Coordinates of k are in the reciprocal axes of the conventional cell."], "values": {"band_gap_eV": 4.09, "gap_type": "indirect, but nearly direct", "valence_top_at": "zone-boundary point k = (1, 0, 0)", "conduction_bottom_at": "zone-boundary point k = (0, 0, 0.5)", "least_direct_gap_eV": 4.11, "least_direct_gap_at": "zone-boundary point k = (1, 0, 0)", "band_gap_with_spin_orbit_eV": 3.82, "least_direct_gap_with_spin_orbit_eV": 3.85}, "structure": {"cell": {"a": 11.469, "b": 7.446, "c": 6.308, "beta": 106.11}, "sites": [["Na", "4i", 0.2249, 0, 0.6258], ["U", "2a", 0, 0, 0], ["O", "4i", 0.1324, 0, 0.904], ["Cl", "8j", 0.098, 0.244, 0.3062]], "relaxed_in": "r²SCAN+rVV10", "starting_structure": "a calculated one from the Alexandria database"}, "ground_state": {"method": "r²SCAN+rVV10", "program": "dft", "energy_above_hull_meV_per_atom": 57, "band_gap_eV": 2.56, "band_gap_with_spin_orbit_eV": 2.31, "magnetic_order": "none"}, "notes_on_the_results": {"notes": ["A uranyl group also absorbs light from about 2.5 eV (Skrodzki et al., 2018, Sci. Rep. 8, 11629), by an excitation within the group, which a band gap leaves out."]}, "run_times": {"this_property": ["HSE06 single point with band energies, 2 runs (9 atoms): 22 s (18 k-points, bands at 2 k-points) and 43 s (36 k-points, bands at 5 k-points) on 16 vCPUs (AMD EPYC).", "HSE06+SOC single point with band energies (9 atoms, 18 k-points, bands at 2 k-points): 87 s on 16 vCPUs (AMD EPYC).", "Together these used 41 vCPU-minutes."]}}